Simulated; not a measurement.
{"material": "amorphous Si₅₉B₄₁ oxynitride with 52% N", "nominal_atomic_percent": {"B": 16.91, "N": 30.55, "O": 28.2, "Si": 24.33}, "how_its_cells_were_made": "The learned potential PET-MAD-S 1.6 cooled 6 melts of about 103 atoms (starting temperature 3800 to 4300 K) at 110 to 120 K/ps, with its pressure corrected to DFT's, to 45% of their starting temperature, and then to 300 K in a few ps. VASP, in r²SCAN+rVV10 without spin, then relaxed each glass's atoms and volume at 0 K. Springs kept the hot anions from pairing. So fast a quench leaves more disorder than a real glass has, and the composition may really crystallise or unmix.", "caution": "Some of these results are doubtful; see the notes after them.", "cells": 6, "density": {"method": "The volume that VASP's r²SCAN+rVV10 gave after the learned potential's quench.", "known_error": "It was 4% from the measured density (root mean square) in 45 oxide glasses and dense films.", "caution": "Some of these results are doubtful; see the notes after them.", "g_per_cm3": 2.4, "notes_on_the_results": {"caution": ["In cell 5, 7.1% of the volume lies over 2.2 Å from any atom, where another cell of this glass has 1%. Such holes can put the density, the conductivity and the dielectric constants far under a dense film's."]}}, "thermal_conductivity": {"method": "Calculated by the harmonic theory of Allen and Feldman, in r²SCAN+rVV10 without spin, by our plane-wave PAW DFT code. That relaxed each cell's atoms again at its volume, to 0.003 eV/Å, and found its force constants by perturbation theory, at 500 eV and Γ. They were interpolated to 4×4×4 wavevectors, with the long-ranged forces of the Born charges. A mode's diffusivity sums its couplings to the others by the heat flux, and we gave that sum's delta function a Gaussian's standard deviation of 1.8 to 2 meV, which is four spacings of the lower half of the modes. The modes have Bose–Einstein statistics, and the structure is frozen at every temperature. Anharmonicity, the long free paths of sound waves, any electrons' heat and a film's interfaces are left out.", "known_error": "It usually reads low, and it failed its check on films. For about 55 bulk oxide glasses at room temperature, it gave a median 0.8 of the measured value, and 0.65 to 1.1 for eight in ten. About a quarter of those were measured as diffusivities, which we multiplied by our own heat capacities. For 19 oxide and nitride films the median was 0.8 too, but that range was 0.5 to 1.6, and it predicted the changes between one laboratory's films no better than assuming none. In–Zn and In–Ga–Zn oxides read 0.45 to 0.75, and no oxide of Hf or Zr could be checked. Other temperatures are nearly unchecked, and the cold values can be much lower still, as Si₃N₄'s was at 100 K.", "numerical_tests": "In tests on three to fourteen oxide cells each, other k-points, a higher cutoff or HSE06 moved the value at 300 K by under 2%. Twice the atoms moved Al₂O₃'s by 2%, and SiO₂'s by −1 ± 8%. VASP's force constants, with our own sum, agreed within 3% in two cells.", "at_300_k_w_per_m_k": 0.957, "its_standard_error_over_the_cells": 0.05, "by_cell_at_300_k_w_per_m_k": {"1": 1.06, "2": 0.929, "3": 1.04, "4": 0.843, "5": 0.8, "6": 1.06}, "thermal_diffusivity_at_300_k_mm2_per_s": 0.526, "by_temperature_w_per_m_k": {"100 K": 0.389, "150 K": 0.592, "200 K": 0.747, "250 K": 0.866, "300 K": 0.957, "400 K": 1.08, "500 K": 1.17, "600 K": 1.22}}, "minimum_thermal_conductivity": {"method": "Cahill and Pohl's formula, for comparison, with the speeds of sound from Voigt's averages of VASP's r²SCAN+rVV10 elastic constants. For those a learned potential proposed how the ions follow a strain.", "known_error": "For about 75 oxides and nitrides, the value at 300 K was a median 1.0 times the measured one, and 0.7 to 1.6 for eight in ten. Such cells' Young's moduli average about a fifth under the measured ones, so the speeds are probably a tenth low.", "longitudinal_and_transverse_speeds_km_per_s": [7.81, 4.44], "at_300_k_w_per_m_k": 1.4, "at_high_temperature_w_per_m_k": 1.8}, "thermodynamics": {"method": "Our harmonic sums over the same r²SCAN+rVV10 modes of our DFT code, at constant volume.", "known_error": "They weren't checked against measurements. They leave out anharmonicity, expansion, the glass transition and the configurational entropy.", "heat_capacity_j_per_g_k": {"100 K": 0.219, "150 K": 0.376, "200 K": 0.519, "250 K": 0.647, "300 K": 0.757, "400 K": 0.932, "500 K": 1.05, "600 K": 1.14}, "vibrational_entropy_at_300_k_j_per_k_and_mole_of_atoms": 10.9, "zero_point_energy_mev_per_atom": 120.0}, "vibrations": {"method": "Our sums over the same harmonic r²SCAN+rVV10 modes and Allen–Feldman diffusivities of our DFT code, with the cells pooled. A participation ratio is 1 where all atoms share a mode's energy equally.", "known_error": "They weren't checked against measurements. In four cells of various glasses, VASP's wavenumbers agreed within about 5 cm⁻¹ (root mean square). So small a cell describes the lowest band poorly, and overstates a localised mode's participation ratio.", "columns": ["per cent of the modes", "their mean diffusivity in mm²/s", "per cent of the conductivity at 300 K", "their mean participation ratio at Γ", "per cent of the infrared intensity at Γ, by the Born charges of every cell"], "by_wavenumber_per_cm": {"0 to 100": [2.7, 1.123, 10.6, 0.35, 0.0], "100 to 200": [9.1, 0.739, 22.9, 0.43, 0.2], "200 to 300": [10.4, 0.649, 21.6, 0.44, 0.6], "300 to 400": [10.9, 0.554, 17.3, 0.45, 2.0], "400 to 500": [10.4, 0.434, 11.3, 0.42, 4.3], "500 to 600": [7.4, 0.354, 5.5, 0.4, 3.2], "600 to 700": [8.4, 0.302, 4.3, 0.31, 3.8], "700 to 800": [7.6, 0.264, 2.7, 0.31, 7.6], "800 to 900": [6.5, 0.197, 1.4, 0.24, 11.7], "900 to 1000": [6.4, 0.185, 1.0, 0.2, 13.2], "1000 to 1100": [6.4, 0.199, 0.8, 0.17, 14.4], "1100 to 1200": [4.5, 0.174, 0.4, 0.13, 8.5], "1200 to 1300": [3.2, 0.181, 0.2, 0.11, 9.9], "1300 to 1400": [3.0, 0.215, 0.1, 0.1, 10.0], "1400 to 1500": [2.0, 0.194, 0.1, 0.07, 5.1], "1500 to 1600": [0.4, 0.056, 0.0, 0.05, 0.8], "1700 to 1800": [0.2, 0.03, 0.0, 0.02, 0.9], "1800 to 1900": [0.2, 0.049, 0.0, 0.02, 1.1], "1900 to 2000": [0.5, 0.074, 0.0, 0.03, 2.7]}}, "dielectric_response": {"method": "Perturbation theory in r²SCAN+rVV10 by our DFT code, on a shifted 2×2×2 mesh, with the ions' part from the harmonic modes at Γ. One soft mode can dominate that part in a cell, so these are medians over every cell.", "known_error": "These weren't themselves checked against measurements. In 356 oxide cells both constants were a median 2% above those of a method in VASP, whose static constant erred by about 25% against measured oxides. That one was 1.6 to 1.8 times too high for five of nine films with much La or Zr, and only 0.4 to 0.6 of the four highest measured constants, those of Nb₂O₅, SrTa₂O₆, LaLuO₃ and a bismuth borate.", "electronic_dielectric_constant": 2.99, "static_dielectric_constant": 5.37, "mean_born_charges_e": {"B": 2.07, "N": -2.08, "O": -1.79, "Si": 3.27}}, "notes_on_the_results": {"caution": ["In these cells, as last relaxed in r²SCAN+rVV10 by our DFT code, boron has only two neighbours within 2 Å at 15 of 104 sites. The learned potential's fast quench often leaves such atoms, which a real glass needn't have. In r²SCAN+rVV10, cells with them typically have a harmonic mode at 1,800 to 2,100 cm⁻¹, which cells without them lack."]}, "run_times": ["r²SCAN+rVV10 relaxation, perturbation theory with a field and Allen–Feldman sums in our DFT code, 6 runs (102 to 104 atoms): 331 to 417 s each on 16 vCPUs (AMD EPYC)."]}